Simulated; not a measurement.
{"formula": "ScZrAl2", "space_group": "P4/mmm", "property": "a calculation that gave no result", "of": {"calculation": "magnetocrystalline anisotropy", "settings": {"functional": "r2SCAN", "self-consistent": false}}, "method": {"name": "magnetocrystalline anisotropy, for the crystal as relaxed in r²SCAN", "program": "dft"}, "caution": "The crystal's structure or ground state is in some doubt; see the notes after the results.", "structure": {"cell": {"a": 3.035, "c": 8.38}, "sites": [["Sc", "1a", 0, 0, 0], ["Zr", "1b", 0, 0, 0.5], ["Al", "2h", 0.5, 0.5, 0.2511]], "relaxed_in": "r²SCAN", "starting_structure": "a calculated one from the Alexandria database"}, "ground_state": {"method": "r²SCAN", "program": "dft", "energy_above_hull_meV_per_atom": 39, "magnetic_order": "antiferromagnetic", "kind_of_order_is_decided_in_this_method": false}, "notes_on_the_results": {"notes": ["The anisotropy is not settled, since the spins' response to spin–orbit coupling could not be solved.", "The remaining notes are on the crystal's structure and ground state.", "The magnetic order is undecided, since the lowest states are too close to rank with confidence. DFT often gives a metal weak moments that the real one lacks, so this one's may not be real."]}, "run_times": {"this_calculation": ["r²SCAN single point with force-theorem magnetic anisotropy, stopped by an error (8 atoms, 288 k-points, spin-polarised): 21 s on 16 vCPUs (AMD EPYC)."]}}